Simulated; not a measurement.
{"formula": "AgCuHgSiS4", "space_group": "I-4", "property": "Raman spectrum", "method": {"name": "harmonic modes at Γ, from force constants, Born charges and Raman tensors by perturbation theory in r²SCAN, with Placzek's formula for a powder's areas at 532 nm and 300 K, off resonance", "program": "The DFT code, with our own scripts for the modes, their symmetries and their areas", "known_error": "In our tests on 40 insulators, half of 110 measured Raman lines were met within 1.4%, and nine in ten within 7%."}, "notes": ["Strongest means of largest area. Widths aren't calculated, and a narrow line may stand taller.", "Only a few kinds of bond are examined in naming a mode's motion, so it may also stretch others.", "The values leave out spin–orbit coupling.", "The remaining notes are on the crystal's structure and ground state.", "r²SCAN puts Cu's and Ag's filled d levels too high, so such a compound's gap is typically 0.6 to 1.1 eV too narrow, and can close."], "caution": "Some of these results are doubtful; see the notes after them.", "structure": {"cell": {"a": 5.574, "c": 10.657}, "sites": [["Ag", "2a", 0, 0, 0], ["Cu", "2b", 0, 0, 0.5], ["Hg", "2c", 0, 0.5, 0.25], ["Si", "2d", 0, 0.5, 0.75], ["S", "8g", 0.197, 0.2662, 0.6277]], "relaxed_in": "r²SCAN", "starting_structure": "a calculated one from the Open Quantum Materials Database"}, "values": {"lines_allowed_by_symmetry": 15, "strongest_line_cm-1": null, "strongest_line_percent_of_area": null, "strongest_line_efficiency_1e-9_per_cm_per_sr": null, "total_efficiency_1e-9_per_cm_per_sr": null, "lines": [{"frequency_cm-1": 32, "symmetry": "E", "area_percent_of_strongest": null, "kinetic_energy_and_motion": "Hg 45%, Ag 34%"}, {"frequency_cm-1": 48, "symmetry": "B", "area_percent_of_strongest": null, "kinetic_energy_and_motion": "Hg 57%, Ag 25%"}, {"frequency_cm-1": 59, "symmetry": "B", "area_percent_of_strongest": null, "kinetic_energy_and_motion": "Ag 41%, Cu 38%"}, {"frequency_cm-1": 92, "symmetry": "E", "area_percent_of_strongest": null, "kinetic_energy_and_motion": "Cu 49%, Ag 34%"}, {"frequency_cm-1": 152, "symmetry": "E", "area_percent_of_strongest": null, "kinetic_energy_and_motion": "S 48%, Cu 22%, Si 15%"}, {"frequency_cm-1": 152, "symmetry": "B", "area_percent_of_strongest": null, "kinetic_energy_and_motion": "Cu 41%, S 38%"}, {"frequency_cm-1": 236, "symmetry": "E", "area_percent_of_strongest": null, "kinetic_energy_and_motion": "S 88%"}, {"frequency_cm-1": 256, "symmetry": "A", "area_percent_of_strongest": null, "kinetic_energy_and_motion": "S 100%"}, {"frequency_cm-1": 275, "symmetry": "B", "area_percent_of_strongest": null, "kinetic_energy_and_motion": "S 86%"}, {"frequency_cm-1": 275, "symmetry": "A", "area_percent_of_strongest": null, "kinetic_energy_and_motion": "S 100%"}, {"frequency_cm-1": 276, "symmetry": "E", "area_percent_of_strongest": null, "kinetic_energy_and_motion": "S 80%; stretches Cu–S"}, {"frequency_cm-1": 296, "symmetry": "B", "area_percent_of_strongest": null, "kinetic_energy_and_motion": "S 92%; stretches Cu–S"}, {"frequency_cm-1": 381, "symmetry": "A", "area_percent_of_strongest": null, "kinetic_energy_and_motion": "S 100%"}, {"frequency_cm-1": 469, "symmetry": "E", "area_percent_of_strongest": null, "kinetic_energy_and_motion": "Si 62%, S 38%; stretches Si–S"}, {"frequency_cm-1": 495, "symmetry": "B", "area_percent_of_strongest": null, "kinetic_energy_and_motion": "Si 63%, S 37%; stretches Si–S"}], "optical_modes_by_where_symmetry_allows_them": {"Raman": "3A", "Raman and infrared": "6B + 6E"}, "mean_electronic_permittivity": 8.02}, "ground_state": {"method": "r²SCAN", "program": "dft", "energy_above_hull_meV_per_atom": 7, "magnetic_order": "none"}, "notes_on_the_results": {"notes": ["In r²SCAN the least direct gap is only 0.62 eV, under our limit of 0.7 eV, below which a response of third order depends strongly on the gap, and may not be converged. So the lines' areas are unsettled, and nothing that rests on them counts as a value.", "Its lines under 50 cm⁻¹ aren't counted among the strongest, in the shares or in the efficiencies. They lie close to the laser's own line, and their areas go nearly as the inverse square of an unsure frequency. As calculated, and in percent of the strongest line above 50 cm⁻¹, those areas are 3 at 32 and 36 at 48 cm⁻¹.", "By the unsettled areas, the line of largest area above 50 cm⁻¹, at 275 cm⁻¹ and of symmetry A, has an efficiency of 7893 × 10⁻⁹ per cm and steradian, and 39% of the area of all the transverse lines above 50 cm⁻¹. Together, they have 20205 × 10⁻⁹ per cm and steradian.", "A spectrum might not resolve the strongest and the lines at 274.7 and 276.5 cm⁻¹. As one line, they would have an efficiency of 10739 × 10⁻⁹ per cm and steradian, but only vibrations that symmetry makes equal count as one line here.", "In the vibration at 275 cm⁻¹, with the largest move of an atom taken as 0.1 Å, the first-order changes of length include +0.07 Å for Cu–S (2.29 Å long) and −0.09 Å for Hg–S (2.60 Å long).", "With a least direct gap of only 0.62 eV in r²SCAN, the Raman strengths are rough, and in our test a gap of 1.2 eV gave ZnO the wrong strongest line. They grow fast as a gap narrows, so any error in the gap shows in them, and a laser of 2.33 eV that is near the real gap, or above it, gives other strengths, by resonance.", "Polar modes are given at their transverse frequencies, with only the Raman area that is scattered within about 15 cm⁻¹ of those. Their longitudinal and oblique waves scatter at other frequencies, up to 511 cm⁻¹, and are left out of the lines, the total and the shares.", "A separate calculation of its harmonic spectrum, by frozen waves, found no imaginary mode at its own wavevectors."]}, "run_times": {"this_property": ["r²SCAN DFPT Γ-point phonons, permittivity and Born charges with their ground state (8 atoms, 245 k-points, 980-point k-mesh for the density and further k-points of its own for the field's response): 62 s on 16 vCPUs (AMD EPYC).", "r²SCAN DFPT Raman tensors and χ⁽²⁾ with their ground state (8 atoms, 4×4×4 k-mesh, 8×8×8 k-mesh for the density and further k-points of its own for the field's response): 3.9 min on 16 vCPUs (AMD EPYC).", "Together these used 78 vCPU-minutes."]}}